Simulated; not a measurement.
{"formula": "InGa3N4", "space_group": "P3m1", "property": "point defect", "of": {"defect": "In vacancy"}, "method": {"name": "HSE06 supercell at one k-point, with the atoms held where r²SCAN left them after a search in PBEsol, and corrected for its size", "program": "VASP 6.6.1, with our DFT code for the band gap and the permittivities, and pydefect 0.10.1 for the correction"}, "notes": ["Charges from +3 to −3 were calculated, in a supercell of 72 atoms whose images lie 9.8 Å apart. There, at one mean-value k-point, away from Γ, VASP relaxed 46 defect structures with PBEsol, and then, with r²SCAN, the best at each charge that the defect held. A relaxation stops, often at its first step in the second functional, once it is predicted to gain under 4 meV more in the first or 8 meV in the second, and that gain is counted. One that runs out of steps may have up to 50 meV left. The size correction (after Kumagai and Oba) uses a static permittivity of 10.8 to 11.2 by axis.", "VASP then ran HSE06 on six of the defect's structures and on the perfect cell, with the atoms held. Those are the states that were stable in r²SCAN or might become so, and the hybrid hasn't tested any other charge. The valence-band top is the perfect cell's highest level, moved by r²SCAN's step from its k-point to the true top, and the gap of 1.9 eV is HSE06's by our DFT code.", "At a charge of −1 or above, the vacancy's holes can bond the anions around it in many ways. So further starting structures brought those anions together, or moved one towards the empty site. The most promising new structures, if any, were also relaxed in r²SCAN, and count where it finds them clearly lower. A still lower one isn't ruled out.", "Only the nearest neighbours are listed, so longer bonds may be left out."], "caution": "Some of these results are doubtful; see the notes after them.", "values": {"host_band_gap_eV": 1.86, "stable_charges": [2, 1, 0], "further_charges_may_be_stable": true, "transition_levels": [{"charges": "+2/+1", "above_valence_band_eV": 0.39, "below_conduction_band_eV": 1.47}, {"charges": "+1/0", "above_valence_band_eV": 1.55, "below_conduction_band_eV": 0.3}]}, "structure": {"cell": {"a": 3.267, "c": 10.718}, "sites": [["In", "1a", 0, 0, 0], ["Ga", "1a", 0, 0, 0.4997], ["Ga", "1b", "1/3", "2/3", 0.2605], ["Ga", "1b", "1/3", "2/3", 0.7387], ["N", "1a", 0, 0, 0.2031], ["N", "1a", 0, 0, 0.6814], ["N", "1b", "1/3", "2/3", 0.4422], ["N", "1b", "1/3", "2/3", 0.9181]], "relaxed_in": "r²SCAN", "starting_structure": "a calculated one from the Alexandria database"}, "ground_state": {"method": "r²SCAN", "program": "our DFT code", "energy_above_hull_meV_per_atom": 64, "magnetic_order": "none"}, "notes_on_the_results": {"notes": ["As the Fermi level rises through the gap, the defect's charge goes from +2 to +1, then 0. (+2/+1) lies 0.39 eV above the valence-band top and 1.47 eV below the conduction-band bottom. (+1/0) lies 1.55 eV above the valence-band top and 0.30 eV below the conduction-band bottom. No negative state was found to be stable in the gap (though the crossing (0/−1) lies only 0.49 eV inside the conduction band).", "Counting from the valence-band top, the study from r²SCAN's energies, in the same gap, has (+2/+1) at 0.48 eV; (+1/0) at 1.44 eV.", "At a charge of 0, with one unpaired electron and 63% of the atoms' spin on one N, one N atom nearby moves 2.1 Å, into the empty site, and then has 2 N at 1.40 Å. At a charge of +1, one N atom nearby moves 2.5 Å, into the empty site, and then has 2 N at 1.33 Å. At a charge of +2, with one unpaired electron and 72% of the atoms' spin on one N, one N atom nearby moves 2.5 Å, into the empty site, and then has 2 N at 1.33 Å.", "At a charge of +1, HSE06 leaves a force of 1.3 eV/Å, net of any in the perfect cell, on an atom, so that state might gain up to some tenths of an eV by relaxing.", "The study in r²SCAN has these doubts, which the hybrid hasn't tested. With the Fermi level at the valence-band top, N on In's site and a distant vacancy of N together cost 0.5 eV less, so there this vacancy may turn into such a pair.", "The remaining notes are on the crystal's structure and ground state.", "At its size, the gap in r²SCAN is typically 20 to 40% too narrow, by our tests, and can be under half the real one."], "on_the_method": {"known_error": "This sort of defect wasn't checked systematically, but donors' levels deeper than 0.1 eV were 0.3 eV from measured ones on average, and anion vacancies' 0.5 eV."}}, "run_times": {"this_property": ["Our DFT code, r²SCAN single point (8 atoms, 144 k-points): 4 s on 4 vCPUs (AMD EPYC).", "Our DFT code, HSE06 single point (8 atoms, 192 k-points): 21 s on 16 vCPUs (AMD EPYC).", "Our DFT code, r²SCAN single point with band energies (8 atoms, 225 k-points, bands at 4 k-points): 5 s on 4 vCPUs (AMD EPYC).", "Our DFT code, r²SCAN DFPT Γ-point phonons, permittivity and Born charges with their ground state (8 atoms, 225 k-points, 972-point k-mesh for the density and further k-points of its own for the field's response): 68 s on 16 vCPUs (AMD EPYC).", "pydefect, finite-size charge corrections, 57 runs: 2 to 4 s each on 4 vCPUs (AMD EPYC), summing to 2.3 min.", "Its runs, timed or not, include those on the perfect crystal, and the semilocal search for the defect's structures."]}}